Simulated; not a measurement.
{"formula": "AlN", "space_group": "F-43m", "property": "point defect", "of": {"defect": "Ti on Al's site"}, "method": {"name": "r²SCAN supercell at one k-point, searched from several starting structures in PBEsol, relaxed in VASP, given its energies by single points in our DFT code, corrected for its size, and set against HSE06's band edges", "program": "VASP 6.6.1 for the supercells' structures, with our DFT code for their energies, our DFT code for the band edges and the permittivity, and pydefect 0.10.1 for the correction", "known_error": "Twenty donors' levels were 0.15 eV from measured ones on average, but the seven deeper than 0.1 eV were 0.4 off and the worst 1.4; formation energies were 0.5 eV off for Schottky and Frenkel pairs, nearly all in halides, and a like calculation of neutral oxygen vacancies was 0.8 eV off. All those tests but the oxygen vacancies' had VASP's energies for the supercells, and not our DFT code's. The cells weren't relaxed again in our DFT code, which would usually change the energies only slightly."}, "notes": ["Aligned by the mean electrostatic potential, HSE06's valence-band top lies 0.68 eV below r²SCAN's, and its conduction-band bottom 0.06 eV below r²SCAN's, whose gap is 3.93 eV with the supercell's settings. Unless it is said below, a deep level stays put while those edges move, so its depth changes by that edge's shift.", "Where Ti has a partly filled d or f shell, its levels are less sure, since r²SCAN misplaces such a shell.", "The remaining notes are on the crystal's structure and ground state.", "The gap in r²SCAN is typically 20 to 30% too narrow, by our tests."], "caution": "Some of these results are doubtful; see the notes after them.", "structure": {"cell": {"a": 4.37}, "sites": [["Al", "4a", 0, 0, 0], ["N", "4c", 0.25, 0.25, 0.25]], "relaxed_in": "r²SCAN", "starting_structure": "a calculated one from the Materials Cloud three-dimensional crystals database, as copied in the data set Massive Atomic Diversity"}, "values": {"host_band_gap_eV": 4.55, "stable_charges": [1, 0], "further_charges_may_be_stable": true, "transition_levels": [{"charges": "+1/0", "above_valence_band_eV": null, "below_conduction_band_eV": null}], "formation_energy_with_fermi_level_at_valence_band_top_eV": {"+1": -1.78, "0": null}, "formation_energy_with_fermi_level_in_mid_gap_eV": 0.5, "growth_for_these_energies": {"favours_the_defect": "most", "chemical_potentials_from_elements_at_0_K_eV": {"Ti": -1.07, "Al": -0.39}, "in_equilibrium_with": ["solid TiN from the Materials Project"]}, "unpaired_electrons": {"+1": 0, "0": 1}}, "ground_state": {"method": "r²SCAN", "program": "our DFT code", "energy_above_hull_meV_per_atom": 24, "magnetic_order": "none"}, "notes_on_the_results": {"notes": ["Charges from +1 to −3 were calculated, in a supercell of 72 atoms whose images lie 9.8 Å apart. There, at one mean-value k-point, away from Γ, VASP relaxed 17 defect structures with PBEsol, and then, with r²SCAN, the best at each charge that the defect held. A relaxation stops, often at its first step in the second functional, once it is predicted to gain under 4 meV more in the first or 8 meV in the second, and that gain is counted. One that runs out of steps may have up to 50 meV left. The size correction (after Kumagai and Oba) uses a static permittivity of 8.0.", "The formation energies and levels are from single points in our DFT code with r²SCAN, at the same k-point, on the structures that VASP relaxed: the perfect cell's and the defect's at charges of +1, 0, −1, −2 and −3, and also as the trapped electron distorts it. The elements' energies are our DFT code's too, as the chemical potentials are. The structures, the spins, the orbitals that decide which states count and the relaxation that follows a capture are VASP's. So are r²SCAN's own gap and band edges above.", "It isn't known whether the defect can turn negative.", "At a charge of +1, it has 4 N at 1.93 Å, where Al had 4 N at 1.89 Å. At a charge of 0 the defect has the localised electron. 89% of its orbital is on one Ti. The Ti's 4 bonds to N, of 1.93 Å, lengthen by 0.07 Å.", "The following capture's numbers are only for information, and aren't settled, since the energy of one of its two charges isn't. At a charge of 0 the defect can capture a hole from the valence-band top, which frees 3.25 eV. The atoms then move, by 0.7 amu^½ Å in mass-weighted distance, and give 0.66 eV to phonons, so the emission peaks at 2.58 eV. Of that relaxation, 0.23 eV is the correction for the cell's size, mostly for the ions' polarisation beyond it. The motion and its forces are only those within the cell. By the forces that set off that motion, the phonons' mean energy is 90 meV, and so the Huang–Rhys factor is 7.4. That makes the band 0.57 eV wide at half its height in the cold, and 0.59 eV at 300 K. The two states' parabolas cross 2.5 eV up, which is the classical barrier to capture without light. Any error in HSE06's gap passes into these energies.", "At a charge of 0 the electron settles deeply on Ti, whose empty d levels r²SCAN may put far too low, so that charge's energy and levels aren't settled.", "These numbers aren't settled, and are only for information. With the Fermi level at the valence-band top, the formation energy came out at 1.47 eV at a charge of 0. A localised carrier's energy is from an orbital of the distorted cell without it, and moves with its band edge from r²SCAN to HSE06. Counted from the valence-band top, the runs put the level (+1/0) at 3.25 eV.", "With the Fermi level at the valence-band top, the formation energy is 7.22 eV at a charge of −1, 12.68 eV at −2 and 18.91 eV at −3. By these runs those charges are never stable, and in a larger cell the defect may not keep them.", "N₂ is taken as no richer than at 1000 K and 1 bar, and all else is at 0 K. With the Fermi level less than 1.78 eV above the valence-band top its energy is below zero, so it would form until it had pushed the Fermi level back.", "Only the nearest neighbours are listed, so longer bonds may be left out. HSE06 often makes so wide a gap too narrow, by a few tenths of an eV or, in the widest, by over 2 eV, so levels may lie further from one edge or both than is given, and one just inside the true gap may be missed. The edges' error also passes into the formation energies of charged states, and of those with a shallow or localised carrier.", "The remaining notes are on the crystal's structure and ground state.", "The crystal lies 24 meV per atom above another structure of this formula, a measured one (COD 9008860) in space group P6_3mc."]}, "run_times": {"this_property": ["Our DFT code, r²SCAN single point, 8 runs: from 3 s (2 atoms, 432 k-points) to 83 s (72 atoms, 1 k-point, spin-polarised) on 4 vCPUs (Intel Xeon), summing to 6.7 min.", "Our DFT code, HSE06 single point with band energies (2 atoms, 6×6×6 k-mesh, bands at 1 k-point): 2 s on 16 vCPUs (Intel Xeon).", "Our DFT code, r²SCAN single point with band energies, 2 runs (2 atoms, 10×10×10 k-mesh): 6 s (bands at 4 k-points) and 9 s (bands at 46 k-points) on 4 vCPUs (Intel Xeon).", "Our DFT code, r²SCAN DFPT Γ-point phonons, permittivity and Born charges with their ground state (2 atoms, 432 k-points, further k-points of its own for the field's response): 6 s on 4 vCPUs (Intel Xeon).", "pydefect, finite-size charge corrections, 25 runs: 2 to 5 s each on 4 vCPUs (AMD EPYC), summing to 69 s.", "Its runs, timed or not, include those on the perfect crystal, and any on an element, but not those behind its hull of competing phases."]}}